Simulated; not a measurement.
{"formula": "CaCu4Al8", "space_group": "I4/mmm", "property": "electron–phonon coupling and superconductivity", "method": {"name": "Harmonic phonons and their coupling to the electrons by linear response in r²SCAN, without spin–orbit coupling, and then the isotropic Eliashberg equations, with an assumed μ* of 0.13, the conventional value (arXiv:cond-mat/9604124), which we take at the phonons' root mean square energy", "program": "dft", "known_error": "In our tests on 39 superconductors it gave 0.3 to 5.5 times the measured transition temperature, and typically 1.3 times, on 20 its λ was typically 1.5 times the value inferred from experiment, and a few metals that hardly superconduct, or don't, got transitions of up to 12 K."}, "notes": ["The mesh of phonons stands for a supercell 15 Å wide. The electrons' smearing of 0.4 eV, with which the phonons were calculated, can hide a weak charge-density wave. For the sums over the Fermi surface, the phonons and their coupling were interpolated onto a much denser mesh.", "A transition temperature of zero means that none was found down to 0.1 K."], "caution": "Some of these results are doubtful; see the notes after them.", "values": {"electron_phonon_coupling_lambda": 0.19, "lambda_by_the_element_that_moves": {"Ca": 0.02, "Cu": 0.06, "Al": 0.12}, "three_lowest_branches_share_of_lambda_percent": 15, "most_strongly_coupled_share_of_the_zone_that_gives_half_of_lambda_percent": 46, "superconducting_temperature_K": 0.0, "superconducting_temperature_at_other_mu_star_K": {"0.10": 0, "0.16": 0}, "superconducting_temperature_anisotropic_K": 0.0, "sommerfeld_coefficient_with_phonon_enhancement_mJ_per_K2_per_mol_of_formula_units": 7.5, "states_of_both_spins_at_fermi_level_per_eV_per_atom": 0.2, "plasma_energy_eV": 4.6, "root_mean_square_fermi_speed_1e6_m_per_s": 0.77, "coupling_weighted_logarithmic_mean_phonon_energy_meV": 24, "coupling_weighted_root_mean_square_phonon_energy_meV": 28, "lambda_times_mean_square_phonon_energy_meV2": 160, "phonon_energy_below_which_half_of_lambda_lies_meV": 24, "highest_phonon_energy_meV": 47}, "structure": {"cell": {"a": 8.775, "c": 5.097}, "sites": [["Ca", "2a", 0, 0, 0], ["Cu", "8f", 0.25, 0.25, 0.25], ["Al", "8i", 0.3482, 0, 0], ["Al", "8j", 0.2794, 0.5, 0]], "relaxed_in": "r²SCAN", "starting_structure": "a calculated one from the Materials Project"}, "ground_state": {"method": "r²SCAN", "program": "dft", "energy_above_hull_meV_per_atom": 0, "magnetic_order": "none"}, "notes_on_the_results": {"notes": ["With an eighth of the points on the mesh for the Fermi surface, λ comes out within 1%. The full mesh's density of states is within 3% of the converged one. The phonons' own mesh wasn't refined. The phonons were calculated directly at none of the wavevectors that would double the primitive cell, so an instability there could be missed."]}, "run_times": {"this_property": ["r²SCAN single point, 2 runs (13 atoms): 3 s (45 k-points) and 10 s (500 k-points) on 4 vCPUs (AMD EPYC 9R45).", "r²SCAN relaxation (13 atoms, 180 k-points, 4 steps): 18 s on 4 vCPUs (Intel Xeon Platinum 8259CL).", "r²SCAN DFPT electron–phonon coupling with its ground state, Boltzmann resistivity and Eliashberg equations (13 atoms, 6×6×6 k-mesh, 3×3×3 q-mesh, 16×16×16 fine k- and q-mesh): 29 min on 60 vCPUs (Intel Xeon).", "Together these used 29 vCPU-hours."]}}